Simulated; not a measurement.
{"formula": "C2H7NO2S", "space_group": "P2_1/c", "property": "band gap", "method": {"name": "HSE06, without phonons or spin–orbit coupling, but for the values that name the coupling", "program": "dft", "known_error": "In our tests on crystals of molecules or rare-gas atoms, HSE06's gap was 2 to 4.6 eV narrower than our G₀W₀'s and 3.8 narrower than one measured band gap, though 0.3 above one edge of absorption."}, "notes": ["Coordinates of k are in the reciprocal axes of the conventional cell."], "structure": {"cell": {"a": 6.721, "b": 8.489, "c": 8.452, "beta": 105.37}, "sites": [["C", "4e", 0.1377, 0.1461, 0.3244], ["C", "4e", 0.344, 0.5237, 0.237], ["H", "4e", 0.0809, 0.686, 0.6458], ["H", "4e", 0.1089, 0.0433, 0.3931], ["H", "4e", 0.1906, 0.1053, 0.2203], ["H", "4e", 0.2256, 0.066, 0.6965], ["H", "4e", 0.2582, 0.217, 0.4044], ["H", "4e", 0.3817, 0.5808, 0.1331], ["H", "4e", 0.4818, 0.0285, 0.818], ["O", "4e", 0.1925, 0.584, 0.4818], ["O", "4e", 0.4043, 0.7097, 0.895], ["N", "4e", 0.0449, 0.7463, 0.2346], ["S", "4e", 0.2527, 0.6664, 0.3515]], "relaxed_in": "r²SCAN+rVV10", "starting_structure": "a measured one from the Crystallography Open Database"}, "values": {"band_gap_eV": 7.32, "gap_type": "indirect", "valence_top_at": "zone-boundary point k = (0.5, 0, 0)", "conduction_bottom_at": "Γ", "least_direct_gap_eV": 7.41, "least_direct_gap_at": "Γ", "band_gap_with_spin_orbit_eV": 7.32}, "ground_state": {"method": "r²SCAN+rVV10", "program": "dft", "energy_above_hull_meV_per_atom": 190, "band_gap_eV": 6.16, "magnetic_order": "none"}, "notes_on_the_results": {"notes": ["Spin–orbit coupling doesn't change the gap in r²SCAN on this structure, and so is taken not to change HSE06's.", "The remaining notes are on the crystal's structure and ground state.", "Its volume ends 6% smaller than in the measured structure from which it began. The calculation leaves out thermal and zero-point expansion.", "Another structure of this formula, one from the Materials Project in space group P-1, made of separate C₂H₆O₄NS₂ and C₂H₈N groups, lies 13 meV per atom below the crystal."]}, "run_times": {"this_property": ["HSE06 single point with band energies (52 atoms, 12 k-points, bands at 6 k-points): 15 s on 16 vCPUs (AMD EPYC).", "r²SCAN single point, 2 runs (52 atoms): 10 s (24 k-points) and 13 s (90 k-points) on 16 vCPUs (AMD EPYC).", "r²SCAN single point with band energies, 2 runs (52 atoms, 24 k-points): 10 s (bands at 20 k-points) and 17 s (bands at 71 k-points) on 16 vCPUs (AMD EPYC).", "r²SCAN+SOC single point with band energies (52 atoms, 24 k-points, with a search for the band edges over many further k-points): 19 s on 16 vCPUs (AMD EPYC).", "Together these used 22 vCPU-minutes.", "Of these, the runs added for a study of the band edges with spin–orbit coupling (methods run: r²SCAN, r²SCAN+SOC) used 18 vCPU-minutes.", "A calculation may also rest on runs that weren't added for it."]}}